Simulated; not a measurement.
{"formula": "Ba2InSbS5", "space_group": "Cmc2_1", "property": "Raman spectrum", "method": {"name": "harmonic modes at Γ, from force constants by displacements in r²SCAN+rVV10, and Born charges and Raman tensors by perturbation theory in r²SCAN, with Placzek's formula for a powder's areas at 532 nm and 300 K, off resonance", "program": "The DFT code, with our own scripts for the modes, their symmetries and their areas", "known_error": "In our tests on 40 insulators, half of 110 measured Raman lines were met within 1.4%, and nine in ten within 7%; none of those crystals had an imaginary mode at Γ."}, "notes": ["Strongest means of largest area. Widths aren't calculated, and a narrow line may stand taller.", "A mode whose frequency is imaginary or zero has no Raman strength.", "Only a few kinds of bond are examined in naming a mode's motion, so it may also stretch others.", "Polar modes are given at their transverse frequencies, with only the Raman area that is scattered within about 15 cm⁻¹ of those. Their longitudinal and oblique waves scatter at other frequencies, and are left out of the lines, the total and the shares.", "A negative frequency is an imaginary one.", "Stability away from Γ wasn't calculated.", "The values leave out spin–orbit coupling.", "The remaining notes are on the crystal's structure and ground state.", "The gap in r²SCAN+rVV10 is typically 20 to 30% too narrow, by our tests."], "caution": "Some of these results are doubtful; see the notes after them.", "structure": {"cell": {"a": 4.148, "b": 18.252, "c": 12.728}, "sites": [["Ba", "4a", 0, 0.1127, 0], ["Ba", "4a", 0, 0.131, 0.3808], ["In", "4a", 0, 0.4413, 0.2404], ["Sb", "4a", 0, 0.2189, 0.6664], ["S", "4a", 0, 0.0419, 0.6339], ["S", "4a", 0, 0.2833, 0.0289], ["S", "4a", 0, 0.3131, 0.3197], ["S", "4a", 0, 0.3528, 0.6877], ["S", "4a", 0, 0.4959, 0.909]], "relaxed_in": "r²SCAN+rVV10", "starting_structure": "a calculated one from the Alexandria database"}, "values": {"lines_allowed_by_symmetry": 51, "strongest_line_cm-1": null, "strongest_line_percent_of_area": null, "strongest_line_efficiency_1e-9_per_cm_per_sr": null, "total_efficiency_1e-9_per_cm_per_sr": null, "lines": [{"frequency_cm-1": -72, "symmetry": "B1", "area_percent_of_strongest": null, "kinetic_energy_and_motion": "Sb 58%, S 39%; stretches Sb–S"}, {"frequency_cm-1": -60, "symmetry": "A2", "area_percent_of_strongest": null, "kinetic_energy_and_motion": "Sb 77%, S 20%; stretches Sb–S"}, {"frequency_cm-1": 42, "symmetry": "A1", "area_percent_of_strongest": null, "kinetic_energy_and_motion": "S 29%, In 28%, Sb 25%"}, {"frequency_cm-1": 51, "symmetry": "A1", "area_percent_of_strongest": null, "kinetic_energy_and_motion": "Ba 72%"}, {"frequency_cm-1": 57, "symmetry": "B2", "area_percent_of_strongest": null, "kinetic_energy_and_motion": "Ba 67%, Sb 18%"}, {"frequency_cm-1": 60, "symmetry": "A2", "area_percent_of_strongest": null, "kinetic_energy_and_motion": "In 45%, Ba 39%, S 16%"}, {"frequency_cm-1": 62, "symmetry": "A2", "area_percent_of_strongest": null, "kinetic_energy_and_motion": "Ba 55%, In 22%, S 19%"}, {"frequency_cm-1": 67, "symmetry": "A1", "area_percent_of_strongest": null, "kinetic_energy_and_motion": "In 40%, Ba 38%"}, {"frequency_cm-1": 68, "symmetry": "B1", "area_percent_of_strongest": null, "kinetic_energy_and_motion": "In 59%, Ba 26%"}, {"frequency_cm-1": 69, "symmetry": "B2", "area_percent_of_strongest": null, "kinetic_energy_and_motion": "In 50%, S 25%, Ba 19%"}, {"frequency_cm-1": 73, "symmetry": "A2", "area_percent_of_strongest": null, "kinetic_energy_and_motion": "Ba 79%"}, {"frequency_cm-1": 75, "symmetry": "B2", "area_percent_of_strongest": null, "kinetic_energy_and_motion": "Ba 57%, Sb 22%"}, {"frequency_cm-1": 80, "symmetry": "B1", "area_percent_of_strongest": null, "kinetic_energy_and_motion": "Ba 94%"}, {"frequency_cm-1": 86, "symmetry": "A1", "area_percent_of_strongest": null, "kinetic_energy_and_motion": "Ba 47%, Sb 21%, S 17%"}, {"frequency_cm-1": 89, "symmetry": "B2", "area_percent_of_strongest": null, "kinetic_energy_and_motion": "In 52%, Ba 33%"}, {"frequency_cm-1": 89, "symmetry": "A1", "area_percent_of_strongest": null, "kinetic_energy_and_motion": "Ba 39%, S 32%, Sb 25%"}, {"frequency_cm-1": 91, "symmetry": "B1", "area_percent_of_strongest": null, "kinetic_energy_and_motion": "S 54%, Ba 21%, Sb 20%"}, {"frequency_cm-1": 92, "symmetry": "B2", "area_percent_of_strongest": null, "kinetic_energy_and_motion": "Ba 51%, Sb 23%, S 22%"}, {"frequency_cm-1": 97, "symmetry": "B2", "area_percent_of_strongest": null, "kinetic_energy_and_motion": "Ba 42%, Sb 33%"}, {"frequency_cm-1": 102, "symmetry": "A2", "area_percent_of_strongest": null, "kinetic_energy_and_motion": "S 72%"}, {"frequency_cm-1": 110, "symmetry": "A1", "area_percent_of_strongest": null, "kinetic_energy_and_motion": "Ba 58%, In 16%"}, {"frequency_cm-1": 113, "symmetry": "A1", "area_percent_of_strongest": null, "kinetic_energy_and_motion": "Ba 49%, S 25%, Sb 17%"}, {"frequency_cm-1": 123, "symmetry": "B2", "area_percent_of_strongest": null, "kinetic_energy_and_motion": "Ba 52%, Sb 26%, S 18%"}, {"frequency_cm-1": 143, "symmetry": "A1", "area_percent_of_strongest": null, "kinetic_energy_and_motion": "S 69%"}, {"frequency_cm-1": 144, "symmetry": "B2", "area_percent_of_strongest": null, "kinetic_energy_and_motion": "S 68%, Ba 16%"}, {"frequency_cm-1": 167, "symmetry": "A1", "area_percent_of_strongest": null, "kinetic_energy_and_motion": "S 70%, Sb 22%; stretches Sb–S"}, {"frequency_cm-1": 170, "symmetry": "B1", "area_percent_of_strongest": null, "kinetic_energy_and_motion": "S 97%"}, {"frequency_cm-1": 171, "symmetry": "B2", "area_percent_of_strongest": null, "kinetic_energy_and_motion": "S 87%"}, {"frequency_cm-1": 171, "symmetry": "A2", "area_percent_of_strongest": null, "kinetic_energy_and_motion": "S 93%"}, {"frequency_cm-1": 179, "symmetry": "A2", "area_percent_of_strongest": null, "kinetic_energy_and_motion": "S 92%"}, {"frequency_cm-1": 179, "symmetry": "A1", "area_percent_of_strongest": null, "kinetic_energy_and_motion": "S 82%"}, {"frequency_cm-1": 179, "symmetry": "B1", "area_percent_of_strongest": null, "kinetic_energy_and_motion": "S 86%"}, {"frequency_cm-1": 187, "symmetry": "B2", "area_percent_of_strongest": null, "kinetic_energy_and_motion": "S 96%"}, {"frequency_cm-1": 204, "symmetry": "A1", "area_percent_of_strongest": null, "kinetic_energy_and_motion": "S 86%"}, {"frequency_cm-1": 207, "symmetry": "A2", "area_percent_of_strongest": null, "kinetic_energy_and_motion": "S 98%; stretches Sb–S"}, {"frequency_cm-1": 209, "symmetry": "B2", "area_percent_of_strongest": null, "kinetic_energy_and_motion": "S 88%"}, {"frequency_cm-1": 211, "symmetry": "B1", "area_percent_of_strongest": null, "kinetic_energy_and_motion": "S 99%; stretches Sb–S"}, {"frequency_cm-1": 228, "symmetry": "B2", "area_percent_of_strongest": null, "kinetic_energy_and_motion": "S 87%"}, {"frequency_cm-1": 233, "symmetry": "A1", "area_percent_of_strongest": null, "kinetic_energy_and_motion": "S 93%"}, {"frequency_cm-1": 240, "symmetry": "A1", "area_percent_of_strongest": null, "kinetic_energy_and_motion": "S 95%; stretches Sb–S"}, {"frequency_cm-1": 253, "symmetry": "B2", "area_percent_of_strongest": null, "kinetic_energy_and_motion": "S 95%"}, {"frequency_cm-1": 267, "symmetry": "A1", "area_percent_of_strongest": null, "kinetic_energy_and_motion": "S 89%; stretches In–S"}, {"frequency_cm-1": 270, "symmetry": "A1", "area_percent_of_strongest": null, "kinetic_energy_and_motion": "S 80%, In 19%; stretches In–S"}, {"frequency_cm-1": 270, "symmetry": "B2", "area_percent_of_strongest": null, "kinetic_energy_and_motion": "S 91%; stretches In–S"}, {"frequency_cm-1": 278, "symmetry": "B2", "area_percent_of_strongest": null, "kinetic_energy_and_motion": "S 83%"}, {"frequency_cm-1": 290, "symmetry": "B1", "area_percent_of_strongest": null, "kinetic_energy_and_motion": "S 83%, In 17%; stretches In–S"}, {"frequency_cm-1": 291, "symmetry": "A2", "area_percent_of_strongest": null, "kinetic_energy_and_motion": "S 84%, In 16%; stretches In–S"}, {"frequency_cm-1": 308, "symmetry": "A1", "area_percent_of_strongest": null, "kinetic_energy_and_motion": "S 84%; stretches Sb–S"}, {"frequency_cm-1": 310, "symmetry": "B2", "area_percent_of_strongest": null, "kinetic_energy_and_motion": "S 84%; stretches Sb–S"}, {"frequency_cm-1": 325, "symmetry": "A1", "area_percent_of_strongest": null, "kinetic_energy_and_motion": "S 85%; stretches In–S"}, {"frequency_cm-1": 342, "symmetry": "B2", "area_percent_of_strongest": null, "kinetic_energy_and_motion": "S 80%, In 19%; stretches In–S"}], "optical_modes_by_where_symmetry_allows_them": {"Raman": "9A2", "Raman and infrared": "17A1 + 8B1 + 17B2"}, "mean_electronic_permittivity": 6.46}, "ground_state": {"method": "r²SCAN+rVV10", "program": "dft", "energy_above_hull_meV_per_atom": 10, "magnetic_order": "none"}, "notes_on_the_results": {"notes": ["Its lines under 50 cm⁻¹ aren't counted among the strongest, in the shares or in the efficiencies. They lie close to the laser's own line, and their areas go nearly as the inverse square of an unsure frequency. As calculated, and in percent of the strongest line above 50 cm⁻¹, the area is 8 at 42 cm⁻¹.", "By the unsettled areas, the line of largest area above 50 cm⁻¹, at 267 cm⁻¹ and of symmetry A1, has an efficiency of 633 × 10⁻⁹ per cm and steradian, and 13% of the area of all the transverse lines above 50 cm⁻¹. Together, they have 4805 × 10⁻⁹ per cm and steradian.", "The line at 308 cm⁻¹ is 80% as strong as the strongest, so the calculation's error could make them change places.", "No strongest line or area counts as a value, since the structure is unstable as calculated.", "In the vibration at 267 cm⁻¹, with the largest move of an atom taken as 0.1 Å, the first-order changes of length include −0.04 to +0.11 Å for In–S (2.43 to 2.55 Å long, and changing most at 2.55) and −0.10 to +0.01 Å for Ba–S (3.13 to 3.61 Å long, and changing most at 3.41).", "For the three strongest lines above 50 cm⁻¹ by the unsettled areas, the sites with at least 15% of the kinetic energy are: S3 (53%) and S1 (30%) in the A1 line at 267 cm⁻¹; S4 (73%) in the A1 line at 308 cm⁻¹; S5 (76%) in the A1 line at 325 cm⁻¹. An element's sites are numbered in the structure's order.", "With a least direct gap of only 2.07 eV in r²SCAN+rVV10, the Raman strengths are rough, and in our test a gap of 1.2 eV gave ZnO the wrong strongest line. They grow fast as a gap narrows, so any error in the gap shows in them, and a laser of 2.33 eV that is near the real gap, or above it, gives other strengths, by resonance.", "An imaginary frequency means that in r²SCAN+rVV10 the crystal would distort along that vibration. Moving the atoms along the vibration at 72i cm⁻¹ would lower the space group to Cc."]}, "run_times": {"this_property": ["r²SCAN+rVV10 finite-difference Γ-point phonons with their ground state (18 atoms, 40 k-points): 2.3 min on 16 vCPUs (AMD EPYC).", "r²SCAN DFPT permittivity and Born charges with their ground state (18 atoms, 40 k-points, further k-points of its own for the field's response): 44 s on 16 vCPUs (AMD EPYC).", "r²SCAN DFPT Raman tensors and χ⁽²⁾ with their ground state (18 atoms, 20 k-points, 160-point k-mesh for the density and further k-points of its own for the field's response): 3.4 min on 16 vCPUs (AMD EPYC).", "Together these used 1.7 vCPU-hours."]}}